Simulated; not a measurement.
{"formula": "Ta2MoS6", "space_group": "Cm", "property": "one free layer's structure and bands, and the energy to peel it off the crystal", "method": {"name": "r²SCAN+rVV10", "program": "dft", "known_error": "Layers with moments or a Hubbard U are all but untested against measurement, and in our tests of r²SCAN+rVV10 on others its exfoliation energies lay within the wide scatter of measurements for three crystals and 35% under the one measurement for a fourth, and of gapless layers only graphene has been compared, whose work function it put 0.3 eV too low."}, "notes": ["The layer's values leave out spin–orbit coupling.", "The free layer keeps the order of spins that it has within the crystal, and no other was tried.", "r²SCAN can give a metal moments that the real one lacks, so the layer's may be false, and so may the bands that it has with them.", "The shortest contact between the crystal's layers is S–S.", "The layer was relaxed with about 14 Å of vacuum between its images, keeping its symmetry, and wasn't tested for distortions or unstable vibrations. Its cell is converged to about 0.3% by its stress, with any steps made between relaxations in fixed cells.", "The space group and the ground state are the bulk crystal's, as are the sizes of the errors in the later notes, though their warnings about the method hold for the layer too."], "caution": "The crystal's structure or ground state is in some doubt; see the notes after the results.", "values": {"exfoliation_energy_meV_per_Å2": 23.5, "exfoliation_energy_meV_per_atom": 73, "layer_band_gap_eV": 0.0, "layer_states_at_fermi_level_per_eV_per_atom": 0.41, "layer_work_function_eV": 6.12, "layer_magnetic_order": "antiferromagnetic", "layer_thickness_between_outermost_nuclei_Å": 3.1, "layer_strain_when_freed_percent": 0.0, "layer_spacing_in_the_crystal_Å": 6.11, "shortest_contact_between_layers_Å": 3.54}, "structure": {"free_layer": {"layer_group_in_its_standard_setting": "p-62m", "cell": {"a": 5.686, "b": 9.845, "gamma": 90.0}, "columns": ["element", "x", "y", "height_Å", "moment_within_its_sphere_μB"], "atoms": [["Ta", 0.0003, 0.3334, 0.0, -0.04], ["Ta", 0.0003, 0.6666, 0.0, -0.04], ["Ta", 0.5003, 0.1666, 0.0, 0.04], ["Ta", 0.5003, 0.8334, 0.0, 0.04], ["Mo", 0.0, 0.0, 0.0, 0.41], ["Mo", 0.5, 0.5, 0.0, -0.41], ["S", 0.1713, 0.5, -1.55, -0.01], ["S", 0.6713, 0.0, -1.55, 0.01], ["S", 0.1647, 0.1645, -1.548, 0.0], ["S", 0.1647, 0.8355, -1.548, 0.0], ["S", 0.6647, 0.3355, -1.548, 0.0], ["S", 0.6647, 0.6645, -1.548, 0.0], ["S", 0.1647, 0.1645, 1.548, 0.0], ["S", 0.1647, 0.8355, 1.548, 0.0], ["S", 0.6647, 0.3355, 1.548, 0.0], ["S", 0.6647, 0.6645, 1.548, 0.0], ["S", 0.1713, 0.5, 1.55, -0.01], ["S", 0.6713, 0.0, 1.55, 0.01]], "relaxed_in": "r²SCAN+rVV10"}, "bulk_crystal": {"cell": {"a": 5.684, "b": 9.848, "c": 6.395, "beta": 107.27}, "sites": [["Ta", "4b", 0, 0.1666, 0], ["Mo", "2a", 0.5004, 0, -0.0001], ["S", "2a", 0.0867, 0, 0.7462], ["S", "2a", 0.2558, 0, 0.2531], ["S", "4b", 0.0797, 0.3354, 0.7461], ["S", "4b", 0.2492, 0.3354, 0.2532]], "relaxed_in": "r²SCAN+rVV10", "starting_structure": "a calculated one from the Materials Project"}}, "ground_state": {"method": "r²SCAN+rVV10", "program": "dft", "energy_above_hull_meV_per_atom": 15, "magnetic_order": "antiferromagnetic"}, "notes_on_the_results": {"notes": ["The cell given is the layer's magnetic one, with 2 times the area of its chemical cell.", "The remaining notes are on the crystal's structure and ground state.", "Only some starts reach its moments, and DFT often gives such a metal moments that the real one lacks, so this one's may not be real."]}, "run_times": {"this_property": ["r²SCAN+rVV10 single point, 7 runs (18 atoms, spin-polarised): from 27 s (60 k-points, cell with vacuum) to 2.5 min (660 k-points) on 16 vCPUs (AMD EPYC), summing to 13 min.", "r²SCAN+rVV10 relaxation in a fixed cell, 3 runs (18 atoms, 60 k-points, spin-polarised, cell with vacuum): from 37 s to 47 s (both of those: 5 steps) on 16 vCPUs (AMD EPYC), summing to 2.1 min.", "r²SCAN+rVV10 single point with band energies (18 atoms, 60 k-points, bands at 77 k-points, spin-polarised, cell with vacuum): 54 s on 16 vCPUs (AMD EPYC).", "Together these used 4.2 vCPU-hours."]}}